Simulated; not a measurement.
{"formula": "Sc4RuPt3", "space_group": "P4/mmm", "property": "relaxed structure and formation energy", "method": {"name": "r²SCAN", "program": "our DFT code", "known_error": "On alloys and other crystals with few anions or none in our tests, it missed measured formation enthalpies by 0.05 eV per atom and volumes by 1.5% on average. Its competing phases and elements may have used any of our builds. Put on one zero, their energies agreed within 0.13 meV per atom in nine of ten, but about one magnetic run in fifty ended in another state."}, "notes": ["A learned potential took the relaxation's first steps, and DFT finished it. No distortion of lower symmetry was looked for, except any that an order of spins or orbitals brings, so the crystal may be unstable against one.", "The values with spin–orbit coupling rest on a further run, with no atom moved. All the others leave it out. In our tests on six compounds, our DFT code and VASP differed by 0.01 eV per atom on average in the coupling's effect on the formation energy.", "The hull is built from a list of measured and predicted phases of these elements, in the same method. Most of those were relaxed by a learned potential and then loosely by DFT, which in a few left the potential's cell as it was.", "In our tests the cohesive energies of 22 transition metals missed by 0.4 eV per atom on average, and a compound carries its elements' errors in proportion.", "The states at the Fermi level are averaged over about 0.1 eV.", "A label such as Sc1 counts that element's sites, in the structure's order.", "The formation energy is relative to hcp Sc (ferromagnetic in r²SCAN, unlike the real metal; the moments lower that metal by about 40 meV per Sc atom), hcp Ru and fcc Pt."], "values": {"formation_energy_eV_per_atom": -1.164, "energy_above_hull_meV_per_atom": 16, "cohesive_energy_eV_per_atom": 6.1, "band_gap_eV": 0.0, "states_at_fermi_level_per_eV_per_atom": 0.46, "unenhanced_sommerfeld_coefficient_mJ_per_K2_per_mol_of_atoms": 1.09, "density_g_per_cm3": 10.4, "volume_Å3_per_atom": 17.29, "magnetic_order": "none", "formation_energy_with_spin_orbit_eV_per_atom": -1.143, "band_gap_with_spin_orbit_eV": 0.0, "states_at_fermi_level_with_spin_orbit_per_eV_per_atom": 0.49, "dimensions_of_bonding": 3, "is_polar": false, "nearest_neighbours_Å": {"Sc–Ru": 2.78, "Sc–Pt": 2.82}, "neighbours": {"Sc1": "4 Ru at 2.78 Å, 4 Pt at 2.86 Å and 6 Sc (1 at 3.06 and 5 at 3.28 Å)", "Sc2": "8 Pt (4 at 2.82 and 4 at 2.84 Å) and 6 Sc (1 at 3.27 and 5 at 3.28 Å)", "Ru": "8 Sc at 2.78 Å and 2 Pt at 3.20 Å", "Pt1": "8 Sc at 2.84 Å and 6 Pt (2 at 3.24 and 4 at 3.28 Å)", "Pt2": "8 Sc (4 at 2.82 and 4 at 2.86 Å), 1 Ru at 3.20 Å and 5 Pt (1 at 3.24 and 4 at 3.28 Å)"}, "shortest_distances_of_other_pairs_Å": {"Ru–Ru": 3.28}, "lowest_mixture_of_other_formulas": [{"formula": "ScPt", "space_group": "Cmcm", "share_of_atoms": 0.5, "formation_energy_eV_per_atom": -1.32, "structure_is_from": "OQMD"}, {"formula": "Sc2RuPt", "space_group": "P4/mmm", "share_of_atoms": 0.5, "formation_energy_eV_per_atom": -1.041, "structure_is_from": "Alexandria"}], "energy_above_that_mixture_meV_per_atom": 16}, "structure": {"cell": {"a": 3.278, "c": 12.878}, "sites": [["Sc", "2g", 0, 0, 0.1186], ["Sc", "2g", 0, 0, 0.3731], ["Ru", "1c", 0.5, 0.5, 0], ["Pt", "1d", 0.5, 0.5, 0.5], ["Pt", "2h", 0.5, 0.5, 0.2486]], "relaxed_in": "r²SCAN", "before_relaxation": {"source": "a calculated one from the Alexandria database", "space_group": "P4/mmm", "cell": {"a": 3.251, "c": 13.28}, "sites": [["Sc", "2g", 0, 0, 0.1175], ["Sc", "2g", 0, 0, 0.3715], ["Ru", "1c", 0.5, 0.5, 0], ["Pt", "1d", 0.5, 0.5, 0.5], ["Pt", "2h", 0.5, 0.5, 0.247]]}}, "notes_on_the_results": {"notes": ["The ScPt in the mixture lies 15 meV per atom below a measured form, which is in space group Pm-3m (COD 1523662).", "Another structure of this formula, one built by analogy with a form of LiSc₄Pt₃, in space group I4/mmm, lies 1 meV per atom below the crystal, which counts as a tie, and has nearly the same volume.", "The relaxed crystal is itself among the listed phases, one from Alexandria.", "No lower state came from starting with parallel spins. The first, coarse run had moments, which died in the relaxation."]}, "run_times": {"relaxation_and_ground_state": ["The learned potential PET-MAD, first guess at the structure, which DFT may not use (8 atoms): 15 s on 4 vCPUs (Intel Xeon).", "Our DFT code, r²SCAN single point, 5 runs (8 atoms): from 8 s (256 k-points, light settings) to 17 s (256 k-points, spin-polarised, light settings) on 4 vCPUs, summing to 63 s.", "Our DFT code, r²SCAN relaxation, 3 runs (8 atoms): from 14 s (676 k-points, 5 steps) to 15 s (256 k-points, spin-polarised, 7 steps) on 16 vCPUs (AMD EPYC), summing to 44 s.", "Our DFT code, r²SCAN single point with band energies (8 atoms, 324 k-points, bands at 175 k-points): 18 s on 4 vCPUs (AMD EPYC).", "Our DFT code, r²SCAN single point with density of states (8 atoms, 243 k-points, 1,944-point k-mesh for the density of states): 12 s on 4 vCPUs (Intel Xeon).", "Our DFT code, r²SCAN+SOC single point with density of states (8 atoms, 243 k-points, 1,944-point k-mesh for the density of states): 24 s on 16 vCPUs (AMD EPYC).", "Together these used 25 vCPU-minutes."]}}